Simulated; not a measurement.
{"formula": "TiFe2Pt9", "space_group": "P4/mmm", "property": "relaxed structure and formation energy", "method": {"name": "r²SCAN", "program": "our DFT code", "known_error": "On magnetic metals in our tests, it missed measured formation enthalpies by 0.08 eV per atom and volumes by 2% on average. Its competing phases and elements may have used any of our builds. Put on one zero, their energies agreed within 0.13 meV per atom in nine of ten, but about one magnetic run in fifty ended in another state."}, "notes": ["A learned potential took the relaxation's first steps, and DFT finished it. No distortion of lower symmetry was looked for, except any that an order of spins or orbitals brings, so the crystal may be unstable against one.", "The values with spin–orbit coupling rest on a further run, with no atom moved and the spins started along c. All the others leave it out. In our tests on six compounds, our DFT code and VASP differed by 0.01 eV per atom on average in the coupling's effect on the formation energy.", "The hull is built from a list of measured and predicted phases of these elements, in the same method. Most of those were relaxed by a learned potential and then loosely by DFT, which in a few left the potential's cell as it was.", "In our tests the cohesive energies of 22 transition metals missed by 0.4 eV per atom on average, and a compound carries its elements' errors in proportion.", "The states at the Fermi level are averaged over about 0.1 eV.", "A label such as Pt1 counts that element's sites, in the structure's order.", "The formation energy is relative to ω-Ti (lower in r²SCAN than its usual form), ferromagnetic bcc Fe and fcc Pt.", "Our list of phases has no other structure of this formula, so none was compared.", "r²SCAN puts the magnetic metals Cr, Fe and Co too low in energy beside many of their compounds, so one that has been made can seem unstable, most of all where that element is among its competing phases. In our tests, the formation energies of CoSb, Co₂P, Zr₂Co, HfCo₂, FeGe, FeSi and Cr₃Si lay about 0.1 to 0.2 eV per atom above measured ones, but those of Pt's alloys with Cr or Fe (CrPt₃, FePt, FePt₃ and Fe₃Pt) lay about as far below.", "r²SCAN can give a metal moments that are too large, or that the real one lacks, and can choose the wrong order."], "structure": {"cell": {"a": 3.894, "c": 11.695}, "sites": [["Ti", "1a", 0, 0, 0], ["Fe", "2g", 0, 0, 0.3375], ["Pt", "1c", 0.5, 0.5, 0], ["Pt", "2e", 0, 0.5, 0.5], ["Pt", "2h", 0.5, 0.5, 0.3332], ["Pt", "4i", 0, 0.5, 0.1661]], "relaxed_in": "r²SCAN", "before_relaxation": {"source": "a calculated one from the Alexandria database", "space_group": "P4/mmm", "cell": {"a": 3.93, "c": 11.773}, "sites": [["Ti", "1a", 0, 0, 0], ["Fe", "2g", 0, 0, 0.3361], ["Pt", "1c", 0.5, 0.5, 0], ["Pt", "2e", 0, 0.5, 0.5], ["Pt", "2h", 0.5, 0.5, 0.3334], ["Pt", "4i", 0, 0.5, 0.1667]]}}, "values": {"formation_energy_eV_per_atom": -0.52, "energy_above_hull_meV_per_atom": 0, "cohesive_energy_eV_per_atom": 5.95, "band_gap_eV": 0.0, "states_at_fermi_level_per_eV_per_atom": 0.6, "unenhanced_sommerfeld_coefficient_mJ_per_K2_per_mol_of_atoms": 1.42, "density_g_per_cm3": 17.93, "volume_Å3_per_atom": 14.78, "magnetic_order": "antiferromagnetic", "kind_of_order_is_decided_in_this_method": true, "net_moment_μB_per_formula_unit": 0.0, "formation_energy_with_spin_orbit_eV_per_atom": -0.5, "band_gap_with_spin_orbit_eV": 0.0, "states_at_fermi_level_with_spin_orbit_per_eV_per_atom": 0.61, "dimensions_of_bonding": 3, "is_polar": false, "nearest_neighbours_Å": {"Fe–Pt": 2.72, "Pt–Pt": 2.75, "Ti–Pt": 2.75}, "neighbours": {"Ti": "12 Pt at 2.75 Å [cuboctahedron]", "Fe": "12 Pt (4 at 2.72, 4 at 2.75 and 4 at 2.79 Å) [cuboctahedron]", "Pt1": "8 Pt at 2.75 Å and 4 Ti at 2.75 Å [cuboctahedron]", "Pt2": "4 Fe at 2.72 Å and 8 Pt (4 at 2.75 and 4 at 2.76 Å) [cuboctahedron]", "Pt3": "4 Fe at 2.75 Å and 8 Pt at 2.76 Å [cuboctahedron]", "Pt4": "2 Ti at 2.75 Å, 8 Pt (6 at 2.75 and 2 at 2.76 Å) and 2 Fe at 2.79 Å [cuboctahedron]"}, "shortest_distances_of_other_pairs_Å": {"Fe–Fe": 3.8, "Ti–Ti": 3.89, "Ti–Fe": 3.95}, "lowest_mixture_of_other_formulas": [{"formula": "TiFePt6", "space_group": "P4/mmm", "share_of_atoms": 0.667, "formation_energy_eV_per_atom": -0.629, "structure_is_from": "Alexandria"}, {"formula": "FePt3", "space_group": "Pm-3m", "share_of_atoms": 0.333, "formation_energy_eV_per_atom": -0.297, "structure_is_from": "the Materials Project"}], "energy_above_that_mixture_meV_per_atom": -2}, "run_times": {"relaxation_and_ground_state": ["The learned potential PET-OMat, first guess at the structure, which DFT may not use (12 atoms): 11 s on 4 vCPUs (AMD EPYC).", "Our DFT code, r²SCAN single point, 5 runs (12 atoms): from 11 s (50 k-points, spin-polarised) to 25 s (256 k-points, spin-polarised, light settings) on 4 vCPUs (AMD EPYC), summing to 90 s.", "Our DFT code, r²SCAN single point, 12 runs (spin-polarised): from 14 s (24 atoms, 128 k-points, light settings) to 43 s (24 atoms, 320 k-points) on 16 vCPUs (AMD EPYC), summing to 4.1 min.", "Our DFT code, r²SCAN relaxation, 2 runs (spin-polarised, 4 steps): 16 s (12 atoms, 200 k-points) and 50 s (24 atoms, 120 k-points) on 16 vCPUs (AMD EPYC).", "Our DFT code, r²SCAN single point with band energies (24 atoms, 320 k-points, bands at 113 k-points, spin-polarised): 98 s on 16 vCPUs (AMD EPYC).", "Our DFT code, r²SCAN single point with density of states (24 atoms, 60 k-points, 480-point k-mesh for the density of states, spin-polarised): 45 s on 16 vCPUs (AMD EPYC).", "Our DFT code, r²SCAN+SOC single point with density of states (24 atoms, 60 k-points, 480-point k-mesh for the density of states): 2.9 min on 16 vCPUs (AMD EPYC).", "Together these used 2.9 vCPU-hours."]}}